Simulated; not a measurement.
{"formula": "C15H12N10O2", "space_group": "P-1", "property": "relaxed structure and formation energy", "method": {"name": "r²SCAN+rVV10", "program": "dft", "known_error": "On molecular and organic crystals with hydrogen in our tests, none with a Hubbard U, it put 14 formation energies 0.1 eV per atom below their measured enthalpies, and made volumes 5% too small, on average. Its competing phases and elements may have used any of our builds. Put on one zero, their energies agreed within 0.13 meV per atom in nine of ten, but about one magnetic run in fifty ended in another state."}, "notes": ["The hull is built from a list of measured and predicted phases of these elements, in the same method. Most of those were relaxed by a learned potential and then loosely by DFT, which in a few left the potential's cell as it was.", "The formation energy leaves out zero-point energy, which matters with so much hydrogen, and in our tests those of compounds rich in N–H bonds lay 0.06 to 0.19 eV per atom below their measured enthalpies.", "The cohesive energy is relative to free atoms, and not to free molecules.", "An organic compound can lie far above the hull and still keep, since its bonds change only over high barriers.", "The groups are judged by their atoms' distances, and leave out bonds to metals.", "A label such as C1 counts that element's sites, in the structure's order.", "The formation energy is relative to graphite, H₂ molecules, O₂ molecules and N₂ molecules.", "Our list of phases has no other structure of this formula, so none was compared.", "In a crystal of molecules, the gap in r²SCAN+rVV10 was typically 35 to 45% narrower than by G₀W₀ in our tests."], "values": {"formation_energy_eV_per_atom": -0.013, "energy_above_hull_meV_per_atom": 284, "cohesive_energy_eV_per_atom": 5.07, "band_gap_eV": 2.65, "gap_is_direct": false, "least_direct_gap_eV": 2.69, "density_g_per_cm3": 1.6, "volume_Å3_per_atom": 9.68, "magnetic_order": "none", "covalent_groups_of_non_metals_per_formula_unit": {"C15H10N10O": 1, "H2O": 1}, "dimensions_of_bonding": 0, "is_polar": false, "nearest_neighbours_Å": {"H–O": 0.97, "H–N": 1.04, "C–H": 1.08, "C–O": 1.23, "C–N": 1.32}, "neighbours": {"C1, C3, C5, C9, C11, C12, C13, C14 and C15": "1 H at 1.08 to 1.09 Å, 1 N at 1.33 to 1.34 Å and 1 C at 1.39 to 1.40 Å (N–C–C 121 to 122°)", "C2": "1 O at 1.23 Å, 1 N at 1.36 Å and 1 C at 1.49 Å", "C4, C6 and C10": "1 N at 1.33 to 1.34 Å and 2 C at 1.39 to 1.49 Å", "C7 and C8": "2 N at 1.32 to 1.38 Å and 1 C at 1.46 Å", "H1, H2, H4, H5, H6, H8, H9, H10 and H12": "1 C at 1.08 to 1.09 Å", "H3": "1 O at 0.97 Å, facing 1 O at 1.80 Å (O–H···O 165°)", "H7": "1 O at 0.99 Å, facing 1 N at 1.79 Å (O–H···N 168°)", "H11": "1 N at 1.04 Å, facing 1 O at 1.74 Å (N–H···O 155°)", "O1": "1 C at 1.23 Å", "O2": "2 H at 0.97 and 0.99 Å (107° apart)", "N1, N2, N5, N7, N9 and N10": "2 C at 1.33 to 1.34 Å (116 to 117° apart)", "N3 and N4": "1 C at 1.32 Å and 1 N at 1.35 Å (C–N–N 108 to 109°)", "N6": "2 C at 1.37 and 1.38 Å and 1 N at 1.37 Å", "N8": "1 H at 1.04 Å, 1 C at 1.36 Å and 1 N at 1.37 Å (C–N–N 118°)"}, "lowest_mixture_of_other_formulas": [{"formula": "C3H6N6", "space_group": "P2_1/c", "share_of_atoms": 0.385, "formation_energy_eV_per_atom": -0.23}, {"formula": "NH4CH2O2N", "space_group": "Ibam", "share_of_atoms": 0.282, "formation_energy_eV_per_atom": -0.731, "structure_is_from": "the Materials Project"}, {"formula": "C", "share_of_atoms": 0.282}, {"formula": "N2", "space_group": "P4_2/mnm", "share_of_atoms": 0.051, "formation_energy_eV_per_atom": -0.047, "structure_is_from": "the Materials Project"}], "energy_above_that_mixture_meV_per_atom": 284}, "structure": {"cell": {"a": 6.88, "b": 11.21, "c": 11.796, "alpha": 118.04, "beta": 90.65, "gamma": 107.11}, "sites": [["C", "2i", 0.0661, 0.052, 0.3409], ["C", "2i", 0.1414, 0.2055, 0.5827], ["C", "2i", 0.1923, 0.302, 0.0681], ["C", "2i", 0.197, 0.1106, 0.4586], ["C", "2i", 0.2537, 0.0999, 0.0291], ["C", "2i", 0.2677, 0.292, 0.955], ["C", "2i", 0.2609, 0.3976, 0.9176], ["C", "2i", 0.2525, 0.5136, 0.8121], ["C", "2i", 0.2726, 0.9246, 0.2369], ["C", "2i", 0.2556, 0.559, 0.7147], ["C", "2i", 0.2463, 0.696, 0.7539], ["C", "2i", 0.2712, 0.5217, 0.5091], ["C", "2i", 0.2652, 0.6583, 0.5485], ["C", "2i", 0.3316, 0.0917, 0.9185], ["C", "2i", 0.4114, 0.9917, 0.3536], ["H", "2i", 0.069, 0.9178, 0.6629], ["H", "2i", 0.1351, 0.3882, 0.1276], ["H", "2i", 0.1915, 0.6978, 0.3057], ["H", "2i", 0.2431, 0.0189, 0.0568], ["H", "2i", 0.2339, 0.7647, 0.8538], ["H", "2i", 0.2789, 0.451, 0.4086], ["H", "2i", 0.2556, 0.6084, 0.1714], ["H", "2i", 0.2709, 0.6982, 0.4808], ["H", "2i", 0.298, 0.842, 0.1475], ["H", "2i", 0.3842, 0.0034, 0.8568], ["H", "2i", 0.4498, 0.2821, 0.6815], ["H", "2i", 0.4476, 0.032, 0.6431], ["O", "2i", 0.0325, 0.7864, 0.4115], ["O", "2i", 0.283, 0.6437, 0.2659], ["N", "2i", 0.105, 0.9585, 0.2294], ["N", "2i", 0.187, 0.2069, 0.1059], ["N", "2i", 0.2367, 0.5209, 0.998], ["N", "2i", 0.2302, 0.5924, 0.933], ["N", "2i", 0.2686, 0.4718, 0.5918], ["N", "2i", 0.2735, 0.3891, 0.7983], ["N", "2i", 0.2529, 0.7458, 0.6714], ["N", "2i", 0.2977, 0.2789, 0.6868], ["N", "2i", 0.3424, 0.1884, 0.8815], ["N", "2i", 0.3734, 0.085, 0.4647]], "relaxed_in": "r²SCAN+rVV10", "before_relaxation": {"source": "a measured one from the Crystallography Open Database", "space_group": "P-1", "cell": {"a": 7.152, "b": 11.476, "c": 11.863, "alpha": 118.21, "beta": 91.59, "gamma": 103.5}, "sites": [["C", "2i", 0.0637, 0.0537, 0.3468], ["C", "2i", 0.1418, 0.2102, 0.5855], ["C", "2i", 0.1785, 0.2958, 0.0558], ["C", "2i", 0.1908, 0.1114, 0.4607], ["C", "2i", 0.2447, 0.101, 0.0203], ["C", "2i", 0.2609, 0.2882, 0.9488], ["C", "2i", 0.2612, 0.3956, 0.915], ["C", "2i", 0.2619, 0.5135, 0.8146], ["C", "2i", 0.2636, 0.9284, 0.2393], ["C", "2i", 0.2677, 0.5603, 0.7185], ["C", "2i", 0.2692, 0.6947, 0.759], ["C", "2i", 0.2743, 0.5257, 0.5154], ["C", "2i", 0.2799, 0.6595, 0.5573], ["C", "2i", 0.3258, 0.0927, 0.9147], ["C", "2i", 0.3943, 0.9901, 0.3521], ["H", "2i", 0.0504, 0.9202, 0.6515], ["H", "2i", 0.1269, 0.3689, 0.103], ["H", "2i", 0.2166, 0.6892, 0.3066], ["H", "2i", 0.2414, 0.0325, 0.0418], ["H", "2i", 0.2652, 0.7518, 0.8459], ["H", "2i", 0.2739, 0.4685, 0.4278], ["H", "2i", 0.2792, 0.6071, 0.1886], ["H", "2i", 0.2867, 0.691, 0.4978], ["H", "2i", 0.2914, 0.861, 0.164], ["H", "2i", 0.3745, 0.0183, 0.8667], ["H", "2i", 0.4003, 0.2553, 0.6761], ["H", "2i", 0.4897, 0.0338, 0.6501], ["O", "2i", 0.0208, 0.775, 0.4038], ["O", "2i", 0.3003, 0.6475, 0.271], ["N", "2i", 0.0993, 0.9616, 0.2342], ["N", "2i", 0.1706, 0.203, 0.0931], ["N", "2i", 0.2443, 0.5174, 0.9979], ["N", "2i", 0.2437, 0.5916, 0.9349], ["N", "2i", 0.2693, 0.4732, 0.5953], ["N", "2i", 0.2739, 0.3887, 0.7972], ["N", "2i", 0.276, 0.7461, 0.6796], ["N", "2i", 0.2939, 0.2791, 0.6839], ["N", "2i", 0.3378, 0.1867, 0.8776], ["N", "2i", 0.3598, 0.0829, 0.464]]}}, "measured": ["Measured at an unlisted temperature: a = 7.152 Å, b = 11.476 Å, c = 11.863 Å, α = 118.21°, β = 91.59° and γ = 103.50° (Li et al., Crystal Growth & Design, 2010; COD 4501651). The relaxed volume is 8.3% smaller. In the measured cell, the relaxed fractional coordinates put every atom but H within 0.19 Å of its measured place, and every H within 0.40 Å. A measured place of H is often rough, above all where it was found with X-rays, which hardly see H and put it too near the atom that it is bonded to."], "notes_on_the_results": {"notes": ["DFT reaches this structure both by itself and after a learned potential has taken the relaxation's first steps. No distortion of lower symmetry was looked for, except any that an order of spins or orbitals brings, so the crystal may be unstable against one.", "Its volume ends 8% smaller than in the measured structure from which it began. The calculation leaves out thermal and zero-point expansion.", "The strongest bonds, judged by their lengths, form separate C₁₅H₁₀ON₁₀ and H₂O groups, and the shortest contact between those is H–O at 1.74 Å. Between atoms other than H it is O–N at 2.72 Å.", "No moments survive from a start with parallel spins.", "The band gap is indirect, from the zone-boundary point k = (0.5, −0.5, 0) to a point near k = (0.3, 0.24, −0.29). The least direct gap lies at a point near k = (0.17, 0.37, −0.17). Here k is in the reciprocal axes of the conventional cell."]}, "run_times": {"relaxation_and_ground_state": ["The learned potential PET-MAD, first guess at the structure, which DFT may not use (78 atoms): 58 s on 4 vCPUs (AMD EPYC).", "r²SCAN+rVV10 single point, 2 runs (78 atoms, 12 k-points, spin-polarised): 11 to 18 s each on 16 vCPUs.", "r²SCAN+rVV10 relaxation, 5 runs (78 atoms): from 6 s (12 k-points, 2 steps) to 54 s (64 k-points, 2 steps) on 16 vCPUs, summing to 2.0 min.", "r²SCAN+rVV10 single point with band energies, 2 runs (78 atoms, 12 k-points): 18 s (bands at 67 k-points) and 21 s (bands at 83 k-points) on 16 vCPUs (AMD EPYC).", "Together these used 54 vCPU-minutes."]}}